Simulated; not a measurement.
{"defect": "N in place of O", "place": "1.5 Å from the electrode's outer plane at interface 1", "stack": "monoclinic HfO₂(010) between W(110) electrodes", "series": ["N in place of O, in a stack of monoclinic HfO₂(010) between W(110) electrodes, by its depth", "Impurities in place of O at interface 1, in a stack of monoclinic HfO₂(010) between W(110) electrodes, by the element", "N in place of O at the interface, for monoclinic HfO₂ between electrodes, by the electrode"], "model": "The clean cell has 243 atoms and an area of 107 Å², with sides of 10.6 and 10.2 Å. It repeats the electrode and the oxide with no vacuum, so it's a shorted capacitor with two interfaces, whose outer planes of metal are 21.1 Å apart. The electrode is 5 atomic planes of bcc W(110). It's strained by +1.9% and −1.6% in the plane, to fit the oxide, which has r²SCAN's lattice. The oxide has its exact formula, with no further oxygen for the electrode. From interface 1 to 2, its planes of 8 cations have 8, 16, 16, 16, 16, 16, 16 and 8 O atoms before, between and after them. The learned potential PET-MAD annealed its faces from 2200 K, with springs that kept the electrode whole and the layers from mixing. r²SCAN took the lowest of 3 such stacks, tried 14 local disturbances on it (none of the last round lowered it by over 0.06 eV), and relaxed its atoms and period. It is one model, and a real interface has many structures.", "method": "Plane-wave PAW DFT, with waves that fade out about a cutoff of 510 eV and end at 561, a shifted 2×2×1 k-mesh and 0.2 eV of Gaussian smearing, extrapolated to none. The meta-GGA r²SCAN relaxed all the atoms. The screened hybrid HSE06, the meta-GGA LAK and the GGA PBEsol are single points on its structures. Each functional's last run had a search for lower electronic states, and a free spin unless a note says otherwise. A hybrid gives the oxide the widest gap of these, and is the least suited to the metal. The learned potential PET-MAD relaxed 11 starts at this site. r²SCAN relaxed 3 of the resulting forms. Before r²SCAN's lowest form was chosen, another learned potential relaxed 64 distortions of the best so far, and r²SCAN relaxed 1 of the new forms that it gave. The lattice is the clean stack's. Every formation energy includes r²SCAN's step to a 4×4×1 mesh, which is +0.04 eV. The oxide's band edges are its bulk's in the same functional, lined up by the potential at its inner atoms. The cell is neutral, so any charge on the defect comes from the electrodes, whose Fermi level sets it. Every value is for this cell's 9.4 × 10¹³ defects per cm², with no correction to a lone defect. Inside the oxide that density favours smaller charges, lowers a positive defect's levels and raises a negative one's. No value has vibrations or temperature.", "known_errors": "Against 10 measured barriers for electrons, in stacks with stoichiometric interfaces, HSE06 was 1.34 eV off on average (42% of their size), mostly too low. That failed our check, as it did no better between like cases than predicting no change. Against 8 measured barriers for electrons, in stacks with oxidised interfaces, HSE06 was 0.80 eV off on average (25% of their size), mostly too low. That failed our check, as it did no better between like cases than predicting no change. A defect's shift of the barrier had the measured sign in 9 of 9 cases in HSE06, as a median over sites, though 7 of those medians were under 0.1 eV. No formation energy or size of a shift was checked. Where this model's barriers differ from a real gate's, a defect inside the oxide can take another charge there, and its energy differs by about its charge times that. In r²SCAN, doubling the cell's area (at one k-point) lowered the formation energies of charged defects inside the oxide by 0.07 to 0.21 eV in HfO₂ (four cases, averaging 3.5% of their mean size) and by 0.4 to 0.5 eV in SiO₂ (three, 23%). It moved two in amorphous Al₂O₃ by −0.1 and +0.7 eV, the second of which had rebuilt the small cell's glass, and two at an interface by up to 0.06 eV. A harder search, from other random starts, agreed within 0.02 eV in 22 of 23 sampled cases, and lowered one O vacancy in a glass by 1.4 eV (23%). Both used only PET-MAD. Further starts from another learned potential lowered 5 of 50 cases by over 0.1 eV, by a median of 0.4 eV (19%) and up to 4.8, and the method says whether this case had those. No search annealed, so a lower form can still be missed, above all in a glass.", "notes": ["In r²SCAN the bonding also changed over 5 Å from the defect (O225–Hf233), which is particular to this model, and the bands' shifts include that dipole."], "conventions": "A formation energy exchanges atoms with N₂ molecules and O₂ molecules. Edges and peaks count from the Fermi level, and the near atoms' places from the defect, with z rising through the oxide from interface 1 to 2. The barrier runs from the Fermi level to the oxide's conduction edge. The bands' shift fades towards a far electrode because the two are shorted. The barrier's shift follows that of the bands back to the nearer interface, and a positive one raises the electrode's effective work function. A peak is one in the density of Kohn–Sham states on the oxide's atoms near the defect, between −5 and +2.8 eV, and isn't a charge transition level. An orbital of both spins that lay wholly on those atoms would count as two states.", "the_site_in_the_clean_stack_in_r²SCAN": [{"atom": "O77", "bonds_angstrom": ["Hf 2.01", "W 2.04", "W 2.21"], "bader_charge": -1.27}], "electron_barrier_of_the_clean_interface_eV": {"HSE06": 1.43, "LAK": 1.17, "r²SCAN": 1.04, "PBEsol": 0.79}, "agreement_of_the_functionals": {"formation_energy": "the same sign in all, with a spread of 0.44 eV, or 22% of its mean size", "shift_of_the_barrier": "the same sign in all, with a spread of 0.03 eV, or 46% of its mean size"}, "relaxed_structure": {"r²SCAN": {"bonds_angstrom": {"N244": {"W62": 2.1, "Hf86": 2.13, "W66": 2.16, "W65": 2.19, "Hf89": 2.39}}, "broken_bonds_angstrom": {"O225–Hf233": 3.0}, "largest_move_of_a_host_atom_angstrom": {"within 5 Å": 0.28, "beyond": 0.48}, "near_atoms_angstrom": {"N244": [0.0, 0.0, 0.0], "W62": [1.66, -0.43, -1.22], "Hf86": [-1.64, -0.64, 1.21], "W66": [-0.78, 1.53, -1.3], "W65": [-0.99, -1.17, -1.57], "Hf89": [1.11, 1.49, 1.51], "O99": [-0.31, 0.29, 2.61], "W63": [1.96, 2.33, -1.42], "O79": [3.42, -0.85, 0.03], "O103": [2.3, 0.38, 2.71], "O94": [-1.62, -2.24, 2.42], "W50": [0.46, 0.55, -3.61], "W61": [1.31, -3.18, -1.52], "W70": [-3.43, 0.86, -1.47], "O107": [1.12, -2.26, 2.91], "O102": [-2.91, 0.34, 2.66], "O78": [-3.57, -1.73, 0.66]}}}, "other_minima_without_the_electronic_search": {"r²SCAN": [{"eV_higher": 0.07, "bonded_to": "three W and two Hf"}, {"eV_higher": 0.13, "bonded_to": "three W and two Hf"}]}, "electrons": {"HSE06": {"oxide_edges_nearest_the_defect_in_the_clean_stack_eV": {"valence": -4.25, "conduction": 1.43}, "those_edges_as_the_layer_of_defects_shifts_them_eV": {"valence": -4.21, "conduction": 1.47}, "peaks_that_it_adds_in_that_gap": "none found", "bader_electrons_gained_by_the_electrode": -0.38, "bader_charges": {"N244": -1.72, "W62": 0.59, "Hf86": 2.42, "W66": 0.18, "W65": 0.03, "Hf89": 2.44}, "their_changes_from_the_clean_stack": {"W62": 0.16, "Hf86": 0.13, "W66": 0.4, "W65": 0.37, "Hf89": 0.1}, "spin_on_the_near_atoms_muB": 0.0, "shift_of_the_oxide's_bands_eV_by_distance_from_that_interface": {"5 Å": 0.05, "8 Å": 0.04, "11 Å": 0.03, "14 Å": 0.01, "17 Å": -0.01}}, "LAK": {"oxide_edges_nearest_the_defect_in_the_clean_stack_eV": {"valence": -3.63, "conduction": 1.17}, "those_edges_as_the_layer_of_defects_shifts_them_eV": {"valence": -3.58, "conduction": 1.22}, "peaks_that_it_adds_in_that_gap": "none found", "bader_electrons_gained_by_the_electrode": -0.41, "bader_charges": {"N244": -1.76, "W62": 0.59, "Hf86": 2.42, "W66": 0.18, "W65": 0.04, "Hf89": 2.44}, "their_changes_from_the_clean_stack": {"W62": 0.18, "Hf86": 0.13, "W66": 0.42, "W65": 0.37, "Hf89": 0.1}, "spin_on_the_near_atoms_muB": 0.01, "shift_of_the_oxide's_bands_eV_by_distance_from_that_interface": {"5 Å": 0.06, "8 Å": 0.05, "11 Å": 0.03, "14 Å": 0.0, "17 Å": -0.01}}, "r²SCAN": {"oxide_edges_nearest_the_defect_in_the_clean_stack_eV": {"valence": -3.54, "conduction": 1.04}, "those_edges_as_the_layer_of_defects_shifts_them_eV": {"valence": -3.51, "conduction": 1.07}, "peaks_that_it_adds_in_that_gap": "none found", "bader_electrons_gained_by_the_electrode": -0.36, "bader_charges": {"N244": -1.69, "W62": 0.58, "Hf86": 2.36, "W66": 0.17, "W65": 0.03, "Hf89": 2.38}, "their_changes_from_the_clean_stack": {"W62": 0.16, "Hf86": 0.13, "W66": 0.4, "W65": 0.36, "Hf89": 0.11}, "spin_on_the_near_atoms_muB": 0.0, "shift_of_the_oxide's_bands_eV_by_distance_from_that_interface": {"5 Å": 0.04, "8 Å": 0.03, "11 Å": 0.01, "14 Å": -0.01, "17 Å": -0.02}}, "PBEsol": {"oxide_edges_nearest_the_defect_in_the_clean_stack_eV": {"valence": -3.19, "conduction": 0.79}, "those_edges_as_the_layer_of_defects_shifts_them_eV": {"valence": -3.16, "conduction": 0.82}, "peaks_that_it_adds_in_that_gap": "none found", "bader_electrons_gained_by_the_electrode": -0.34, "bader_charges": {"N244": -1.61, "W62": 0.55, "Hf86": 2.24, "W66": 0.17, "W65": 0.04, "Hf89": 2.27}, "their_changes_from_the_clean_stack": {"W62": 0.13, "Hf86": 0.13, "W66": 0.38, "W65": 0.34, "Hf89": 0.11}, "spin_on_the_near_atoms_muB": 0.0, "shift_of_the_oxide's_bands_eV_by_distance_from_that_interface": {"5 Å": 0.03, "8 Å": 0.03, "11 Å": 0.01, "14 Å": -0.01, "17 Å": -0.02}}}, "run_times": ["search of the defect's forms with the learned potential PET-MAD (243 atoms): 187 s on 16 vCPUs (Intel Xeon).", "relaxation with r²SCAN, 6 runs (243 atoms): 144 to 1,048 s each on 16 vCPUs (AMD EPYC, Intel Xeon).", "single point with r²SCAN, 4 runs (243 atoms): 341 to 2,021 s each on 32 vCPUs (AMD EPYC, Intel Xeon).", "relaxations with a learned potential, and not DFT (243 atoms): 12 s on one shared H100.", "single point with HSE06, 2 runs (243 atoms): 264 to 525 s each on one H200.", "single point with LAK, 2 runs (243 atoms): 4,608 to 7,555 s each on 32 vCPUs (AMD EPYC, Intel Xeon).", "single point with PBEsol, 2 runs (243 atoms): 478 to 681 s each on 32 vCPUs (AMD EPYC)."]}